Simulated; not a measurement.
{"formula": "LiScZrS4", "space_group": "Imma", "property": "spin–orbit splittings at the band edges", "method": {"name": "r²SCAN with spin–orbit coupling", "program": "dft", "known_error": "In our tests on 11 semiconductors with no atom heavier than tellurium, r²SCAN's split-off energies were typically 5% under the measured ones (in Carrier and Wei, arXiv:cond-mat/0403409), while its gaps are usually too narrow, and its spin splittings have had only one test against measurement (Sakano et al., arXiv:1205.3005)."}, "notes": ["The bands, and so the gap, were made self-consistent with spin–orbit coupling, with no atom moved.", "The crystal has an inversion, which with time reversal keeps every level twofold, so no band's spins are split.", "The remaining notes are on the crystal's structure and ground state.", "The gap in r²SCAN is typically 20 to 30% too narrow, by our tests."], "structure": {"cell": {"a": 7.52, "b": 7.513, "c": 10.626}, "sites": [["Li", "4e", 0, 0.25, 0.6188], ["Sc", "4a", 0, 0, 0], ["Zr", "4c", 0.25, 0.25, 0.25], ["S", "8h", 0, 0.0145, 0.2448], ["S", "8i", 0.2347, 0.25, 0.0096]], "relaxed_in": "r²SCAN", "starting_structure": "a calculated one from the Alexandria database"}, "values": {"r²SCAN_gap_without_the_coupling_eV": 1.4, "r²SCAN_gap_with_the_coupling_eV": 1.36, "valence_top_at": "Γ", "conduction_bottom_at": "Γ", "valence_split_off_energy_eV": 0.1, "valence_spin_splitting_meV": 0, "valence_spin_splitting_coefficient_α_eV_Å": 0, "conduction_spin_splitting_meV": 0, "conduction_spin_splitting_coefficient_α_eV_Å": 0}, "ground_state": {"method": "r²SCAN", "program": "dft", "energy_above_hull_meV_per_atom": 0, "magnetic_order": "none"}, "notes_on_the_results": {"notes": ["Without the coupling, the valence edge at Γ has three levels within 7.0 meV. With it, the second pair of levels there lies 6.8 meV lower than the first, and the third 105 meV lower. That fits one threefold level which the crystal field has split, with a split-off energy of 102 meV, though the levels' orbitals weren't examined.", "Without the coupling, the conduction edge isn't a threefold level that lies clear of the other bands, so it gets no split-off energy."]}, "run_times": {"this_property": ["r²SCAN+SOC single point with band energies (14 atoms, 3×3×3 k-mesh, with a search for the band edges over many further k-points): 15 s on 16 vCPUs (Intel Xeon)."]}}